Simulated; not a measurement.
{"formula": "BaSr5", "space_group": "C2/m", "property": "Bader charges", "method": {"name": "r²SCAN, with Bader's analysis of the density", "program": "our DFT code", "known_error": "In our tests on over 100 crystals, our DFT code's and VASP's mean charges of an element differed by 0.01 e in the median, and by about 0.3 e at most, in perchlorates, where our DFT code's match a calculation with all the electrons."}, "notes": ["Sites are numbered by element in the order of the structure's list, and are given only where an element's atoms differ by 0.05 e or more.", "A Bader charge is not an oxidation state: in a salt it's usually smaller, and in an alloy it also counts how the atoms share the space.", "Our own script averages the atoms' charges, and gives any maximum of the density on a bond between two like atoms of a non-metal or metalloid to those atoms."], "caution": "Some of these results are doubtful; see the notes after them.", "values": {"mean_charges_e": null}, "structure": {"cell": {"a": 15.42, "b": 4.901, "c": 9.686, "beta": 108.32}, "sites": [["Ba", "2a", 0, 0, 0], ["Sr", "2c", 0, 0, 0.5], ["Sr", "4i", 0.3318, 0, 0.6607], ["Sr", "4i", 0.3299, 0, 0.1701]], "relaxed_in": "r²SCAN", "starting_structure": "a calculated one from the Alexandria database"}, "ground_state": {"method": "r²SCAN", "program": "our DFT code", "energy_above_hull_meV_per_atom": 0, "magnetic_order": "none"}, "notes_on_the_results": {"notes": ["A run for this analysis departs from the ground state's: the energy differs by over 25 meV per atom. So one of the two isn't converged, or they are in different states. For that reason its figures, which follow, don't count as the crystal's values.", "Bader charges, in e, as each element's mean: Ba +0.38 and Sr −0.08.", "Where an element's atoms differ, their charges by site are: Sr1 +0.16, Sr2 −0.16 and Sr3 −0.11.", "The atoms' regions have mean volumes, in Å³, of: Ba 53.3 and Sr 58.8.", "The remaining notes are on the crystal's structure and ground state.", "The crystal's relaxation moved far from the starting structure.", "No moments are counted, by the atomic spheres and the net moment, but the run that gives the ground state's energy is spin-polarised, which the real crystal may not be. Its spin density's absolute value adds up to 0.50 μB per atom. Other results here may be for a state without spin."]}, "run_times": {"this_property": ["Our DFT code, r²SCAN single point with Bader charges (6 atoms, 288 k-points, spin-polarised): 90 s on 16 vCPUs (AMD EPYC)."]}}